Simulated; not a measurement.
{"formula": "Ca3ScSe4", "space_group": "Cmmm", "property": "band gap", "method": {"name": "HSE06, without phonons or spin–orbit coupling", "program": "dft", "known_error": "In our tests HSE06 left no gap in two magnets that are measured to have one of about 1 eV or more."}, "notes": ["The calculation keeps the crystal's symmetry, so it could miss a gap that needs orbitals or charges to order, or atoms to pair."], "caution": "The crystal's structure or ground state is in some doubt; see the notes after the results.", "values": {"band_gap_eV": 0.0, "sizes_of_the_largest_moments_within_atomic_spheres_μB": {"Sc": 0.25}}, "structure": {"cell": {"a": 8.23, "b": 11.589, "c": 4.082}, "sites": [["Ca", "2a", 0, 0, 0], ["Ca", "4f", 0.25, 0.25, 0.5], ["Sc", "2b", 0.5, 0, 0], ["Se", "4h", 0.263, 0, 0.5], ["Se", "4i", 0, 0.2576, 0]], "relaxed_in": "r²SCAN", "starting_structure": "a calculated one from the Alexandria database"}, "ground_state": {"method": "r²SCAN", "program": "dft", "energy_above_hull_meV_per_atom": 49, "band_gap_eV": 0.0, "magnetic_order": "ferromagnetic", "kind_of_order_is_decided_in_this_method": false}, "notes_on_the_results": {"notes": ["Neither spin has a gap at the Fermi level in HSE06.", "The remaining notes are on the crystal's structure and ground state.", "The magnetic order is undecided, since the lowest states are too close to rank with confidence. DFT often gives a metal weak moments that the real one lacks, so this one's may not be real."]}, "run_times": {"this_property": ["HSE06 single point with band energies (8 atoms, 105 k-points, bands at 9 k-points, spin-polarised): 68 s on 16 vCPUs (AMD EPYC)."]}}